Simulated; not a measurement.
{"formula": "CaS", "space_group": "Fm-3m", "property": "phonon spectrum", "method": {"name": "harmonic phonons by finite displacements in r²SCAN", "program": "The DFT code for the forces and phonopy 4.13 for the interpolation, with our own scripts for the force constants and sums", "known_error": "In our tests of r²SCAN on insulators without moments, the highest optical frequency at Γ, without any longitudinal shift, was typically 1.3% from the measured one (91 crystals) and the entropy at 298 K 1.2% (62), with nine in ten within about 6 and 4%, but one soft polar mode was 30% too low."}, "notes": ["The force constants are from frozen waves at 19 distinct wavevectors, on a superlattice that is at least 22 Å across.", "The LO–TO splitting is from Born charges and ε∞ found by perturbation theory with r²SCAN.", "The optical frequencies at Γ are without the shift of the longitudinal modes.", "The sums over the modes are given whether or not the crystal survives to each temperature, and leave out anharmonicity and thermal expansion.", "An instability between the calculated wavevectors could be missed, as could a weak one to a uniform strain.", "The Debye temperature is that of a Debye spectrum with the same mean frequency, and can lie far from the usual one, which rests on the sound waves.", "The dispersion's lines are in the reciprocal axes of the conventional cell, and run from Γ up to the wave that doubles the primitive cell. A point with * is interpolated, which is least sure for the lowest branches, and can make a real mode imaginary. At ζ = 0 the longitudinal modes have their shift for that direction.", "The remaining notes are on the crystal's structure and ground state.", "The gap in r²SCAN is typically 20 to 30% too narrow, by our tests."], "values": {"has_imaginary_modes": false, "highest_frequency_cm-1": 350, "optical_frequencies_at_gamma_cm-1": [229, 229, 229], "highest_longitudinal_frequency_at_gamma_cm-1": 350, "frequencies_at_zone_boundary_cm-1": {"X": [124, 124, 188, 237, 237, 256], "L": [163, 163, 199, 199, 270, 279]}, "dispersion_cm-1": {"(ζ, 0, 0)": {"ζ = 0": [0, 0, 0, 228, 228, 350], "ζ = 1/4": [52, 52, 102, 230, 230, 334], "ζ = 1/2": [92, 92, 182, 233, 233, 288], "ζ = 3/4": [117, 117, 209, 236, 236, 250], "ζ = 1": [124, 124, 188, 237, 237, 256]}, "(ζ, ζ, 0)": {"ζ = 0": [0, 0, 0, 228, 228, 350], "ζ = 1/4": [75, 92, 131, 221, 232, 334], "ζ = 1/2": [138, 159, 202, 219, 241, 280], "ζ = 3/4": [146, 176, 187, 223, 251, 251], "ζ = 1": [124, 124, 188, 237, 237, 256]}, "(ζ, ζ, ζ)": {"ζ = 0": [0, 0, 0, 228, 228, 350], "ζ = 1/8*": [54, 54, 82, 226, 226, 345], "ζ = 1/4": [104, 104, 158, 221, 221, 335], "ζ = 3/8*": [143, 143, 210, 210, 223, 312], "ζ = 1/2": [163, 163, 199, 199, 270, 279]}}, "density_of_states": {"bin_width_cm-1": 20, "percent_of_modes": [0, 0, 0, 1, 2, 4, 8, 11, 9, 5, 15, 20, 13, 5, 3, 2, 1, 0]}, "mean_frequency_cm-1": 201, "mean_frequency_by_element_cm-1": {"Ca": 187, "S": 216}, "debye_temperature_of_the_mean_frequency_K": 386, "widest_gap_cm-1": 0, "zero_point_energy_meV_per_atom": 37.5, "vibrational_free_energy_meV_per_atom": {"50 K": 37, "100 K": 35, "200 K": 22, "298 K": -3, "600 K": -118, "1000 K": -331}, "vibrational_entropy_J_per_K_mol_atoms": {"50 K": 1.3, "100 K": 7.0, "200 K": 19.0, "298 K": 27.8, "600 K": 44.5, "1000 K": 57.1}, "isochoric_heat_capacity_J_per_K_mol_atoms": {"50 K": 3.8, "100 K": 13.1, "200 K": 20.8, "298 K": 23.0, "600 K": 24.4, "1000 K": 24.8}, "isochoric_specific_heat_at_298_K_J_per_g_K": 0.636, "mean_on_site_force_constant_N_per_m": {"Ca": 90, "S": 93}, "rms_displacement_along_one_axis_at_298_K_Å": {"Ca": 0.089, "S": 0.086}, "rms_displacement_along_one_axis_at_0_K_Å": {"Ca": 0.05, "S": 0.052}}, "measured": ["The measured heat capacity is 23.7 J/(K·mol of atoms), at 300 K (quoted by Nath et al., arXiv:1603.06924, 2016).", "The measured standard entropy is 28.25 J/(K·mol of atoms), at 298 K (quoted by the CRC Handbook of Chemistry and Physics, 2000).", "The measured highest infrared-active phonon that isn't an LO mode is 229 cm⁻¹, at 300 K, by infrared reflectivity, on a single crystal (quoted by Chmeruk and Núñez-Valdez, arXiv:2212.11645, 2022).", "A measured heat capacity is at constant pressure, and so tends to lie above one at constant volume. It also includes any share of the spins and of the conduction electrons.", "A measured entropy includes any share of the spins and of the conduction electrons, and what expansion adds, which a value at a fixed volume leaves out.", "A measured frequency includes anharmonicity, which a harmonic one leaves out, and a mode that the measurement doesn't see can lie higher.", "Measured: heat capacity 47.4 J/(mol K) (300 K).", "Measured: heat capacity 47.4 J/(mol K), or 23.7 J/(K·mol of atoms) (single crystal, 298 K).", "Measured: heat capacity 47.4 J/(mol K) (single crystal, 298 K).", "Measured: highest zone-centre phonon 229 cm⁻¹ (single crystal, infrared reflection).", "Measured: highest zone-centre phonon 232 cm⁻¹ (infrared spectroscopy).", "Measured: standard entropy 28.2 J/(K·mol of atoms) (crystalline solid, 298.15 K, low-temperature calorimetry).", "Measured: standard entropy 13.5 cal/(mol K), or 28.2 J/(K·mol of atoms) (crystalline solid, 298.15 K, low-temperature calorimetry).", "Measured: standard entropy 56.5 J/(mol K) (B1, 298 K).", "Measured: zone-centre LO phonon 342 cm⁻¹."], "structure": {"cell": {"a": 5.696}, "sites": [["Ca", "4a", 0, 0, 0], ["S", "4b", 0.5, 0.5, 0.5]], "relaxed_in": "r²SCAN", "starting_structure": "a measured one from the Crystallography Open Database"}, "ground_state": {"method": "r²SCAN", "program": "dft", "energy_above_hull_meV_per_atom": 0, "magnetic_order": "none"}, "notes_on_the_results": {"notes": ["The zone's boundary is listed only where a wave doubles the cell. The softest mode there has 63% of its kinetic energy on Ca and 37% on S, and moves the atoms mostly across the wavevector. Ca moves furthest.", "The spectrum has no gap wider than 6 cm⁻¹."]}, "run_times": {"this_property": ["r²SCAN single point, 12 runs: from 5 s (2 atoms, 8×8×8 k-mesh) to 22 s (8 atoms, 128 k-points) on 4 vCPUs (AMD EPYC), summing to 2.9 min.", "r²SCAN single point, 17 runs (16 atoms, 64 k-points): 10 to 16 s each on 16 vCPUs (AMD EPYC), summing to 3.6 min.", "r²SCAN DFPT permittivity and Born charges with their ground state (2 atoms, 6×6×6 k-mesh, further k-points of its own for the field's response): 7 s on 4 vCPUs (AMD EPYC).", "phonopy, phonon spectrum and thermal properties from given force constants (2 atoms): 2 s on 4 vCPUs (AMD EPYC).", "phonopy, phonon density of states from given force constants (2 atoms): 4 s on 4 vCPUs (AMD EPYC).", "phonopy, phonon dispersion from given force constants (2 atoms): 2 s on 4 vCPUs (AMD EPYC).", "Together these used 71 vCPU-minutes."]}}